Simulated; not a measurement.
{"material": "amorphous Ta₀.₉B₀.₁O₂.₄ on Si", "family": "amorphous insulators on silicon, germanium and other cubic channels", "design": {"channel": "Si", "host": "Ta", "guest": "B", "share": 0.1, "nitrogen": 0}, "what": "one periodic stack of amorphous Ta₀.₉B₀.₁O₂.₄ and Si(001), with two interfaces", "formula": "Ta29B3O93Si88", "method": "A stack is periodic, with two abrupt interfaces on Si(001), and has no native oxide, interlayer, hydrogen or fixed charge. The insulator has just enough extra anions to take the electrons of the faces' cut bonds. The insulator was melted and quenched between the faces by the learned potential PET-MAD, with every mass set to 25 u, under restraints that keep the channel whole, its back bonds free of anions, the anions apart and the film unpolarised. Then r²SCAN relaxed it for up to about eight steps at one k-point, with the channel's inner planes held, and lined up the two sides by the potentials at their atoms. The insulator's edges are medians over 6 cells of the glass alone, which PET-MAD quenched and r²SCAN relaxed. They are from PBE0 with 1/ε∞ of exact exchange, in one snapshot of PET-MAD's zero-point and 300 K vibrations. The channel's edges are HSE06's at r²SCAN's lattice, with the valence edge raised as spin–orbit coupling raises r²SCAN's. The code is our DFT code, but for the channel's lattice and spin–orbit shift and the glass's ε∞, which are VASP's.", "check_against_measurements": {"summary": "This method failed its check, against internal photoemission from one group on 12 channels and photoemission from seven groups on silicon. Between channels, a change in the insulator's conduction edge over the channel's valence edge was 0.68 eV off (root mean square), where 0.5 was allowed and predicting no change gives 0.70. A change of insulator was 0.69 eV off for electrons, against 0.64, and 0.87 for holes, against 0.92. Without silica, both were about twice as far off as predicting no change. Against internal photoemission, the conduction edges of insulators other than silica lay 0.5 eV too low on silicon, on average, and 0.5 eV too high on germanium. Barriers for holes were 0.7 eV too high on average, and Al₂O₃'s and HfO₂'s on silicon 0.9 to 2.3 eV too high. Nine of the alloy channels weren't compared, SiGe among them. The channel's gap, which the barrier for electrons subtracts, is unchecked, as are the density, the permittivity and the bonds.", "properties": {}}, "caveats": ["The potential feels no long-range field, and it sets where the ions near the interface end up, and so the interface's dipole. Melting eight pairs again in r²SCAN moved their mean barriers by up to 0.7 eV, and the standard errors leave that out.", "A stack has a gap if r²SCAN gives it over 0.3 eV at its one k-point. The others are averaged in, and the mean is unsound if they are the majority.", "By our own rule, a cell is partly crystallised if its cations' strongest Bragg peak is over half a perfect crystal's. Glassy ones have 0.15 to 0.4 of it, and some lie between.", "The hybrid's gaps of these glasses can miss those of real films by about 2 eV either way. Silica's is 9.9 eV against a measured 8.9 (Afanas'ev and Stesmans, 2000)."], "against_photoemission": "This very pair wasn't compared. In the check's Ta₂O₅ on Si, the barrier for holes is 0.53 eV above one group's measured value. This design may miss by another amount.", "this_stack": {"electron_barrier_ev": 0.726, "hole_barrier_ev": 3.749, "r2scan_gap_at_one_k_point_ev": 0.926}, "mean_of_all_stacks": {"electron_barrier_ev": 0.536, "hole_barrier_ev": 3.937, "percent_with_a_gap": 80.0}, "partly_crystallised": false, "strongest_bragg_peak_of_the_cations": 0.246, "mean_atom_of_the_channel_faces": {"bonds_to_insulator_anions": 2.0, "bonds_to_insulator_cations": 0.0, "bonds_along_the_face": 0.0, "share_with_under_four_bonds": 0.0}, "largest_force_left_ev_angstrom": 0.136, "quench_ps": 14.1, "structure_from_learned_potential": {"lattice_angstrom": [[10.88, 0.0, 0.0], [0.0, 10.88, 0.0], [0.0, 0.0, 31.144]], "sites_fractional": [["Si", 0.9836, 0.959, 0.4386], ["Si", 0.259, 0.2717, 0.4382], ["Si", 0.0095, 0.518, 0.4356], ["Si", 0.2216, 0.7197, 0.4324], ["Si", 0.5198, 0.0108, 0.4401], ["Si", 0.7269, 0.219, 0.4428], ["Si", 0.4692, 0.4731, 0.4372], ["Si", 0.7645, 0.7686, 0.4315], ["Si", 0.1208, 0.3756, 0.3928], ["Si", 0.3701, 0.1205, 0.3982], ["Si", 0.1204, 0.866, 0.3898], ["Si", 0.372, 0.6172, 0.3923], ["Si", 0.6223, 0.3661, 0.3973], ["Si", 0.8784, 0.1203, 0.399], ["Si", 0.6205, 0.8773, 0.3916], ["Si", 0.8711, 0.6222, 0.3909], ["Si", 0.9966, 0.2459, 0.3515], ["Si", 0.2492, 0.9991, 0.3509], ["Si", 0.9951, 0.7454, 0.347], ["Si", 0.2461, 0.4973, 0.3483], ["Si", 0.4962, 0.2452, 0.3515], ["Si", 0.7526, 0.0024, 0.3504], ["Si", 0.4967, 0.7476, 0.3499], ["Si", 0.7436, 0.4933, 0.3508], ["Si", 0.125, 0.125, 0.3057], ["Si", 0.375, 0.375, 0.3057], ["Si", 0.125, 0.625, 0.3057], ["Si", 0.375, 0.875, 0.3057], ["Si", 0.625, 0.125, 0.3057], ["Si", 0.875, 0.375, 0.3057], ["Si", 0.625, 0.625, 0.3057], ["Si", 0.875, 0.875, 0.3057], ["Si", 0.0, 0.0, 0.262], ["Si", 0.25, 0.25, 0.262], ["Si", 0.0, 0.5, 0.262], ["Si", 0.25, 0.75, 0.262], ["Si", 0.5, 0.0, 0.262], ["Si", 0.75, 0.25, 0.262], ["Si", 0.5, 0.5, 0.262], ["Si", 0.75, 0.75, 0.262], ["Si", 0.125, 0.375, 0.2183], ["Si", 0.375, 0.125, 0.2183], ["Si", 0.125, 0.875, 0.2183], ["Si", 0.375, 0.625, 0.2183], ["Si", 0.625, 0.375, 0.2183], ["Si", 0.875, 0.125, 0.2183], ["Si", 0.625, 0.875, 0.2183], ["Si", 0.875, 0.625, 0.2183], ["Si", 0.0, 0.25, 0.1747], ["Si", 0.25, 0.0, 0.1747], ["Si", 0.0, 0.75, 0.1747], ["Si", 0.25, 0.5, 0.1747], ["Si", 0.5, 0.25, 0.1747], ["Si", 0.75, 0.0, 0.1747], ["Si", 0.5, 0.75, 0.1747], ["Si", 0.75, 0.5, 0.1747], ["Si", 0.125, 0.125, 0.131], ["Si", 0.375, 0.375, 0.131], ["Si", 0.125, 0.625, 0.131], ["Si", 0.375, 0.875, 0.131], ["Si", 0.625, 0.125, 0.131], ["Si", 0.875, 0.375, 0.131], ["Si", 0.625, 0.625, 0.131], ["Si", 0.875, 0.875, 0.131], ["Si", 0.9926, 0.0063, 0.0894], ["Si", 0.2519, 0.2497, 0.0866], ["Si", 0.0001, 0.4999, 0.0857], ["Si", 0.2515, 0.7495, 0.089], ["Si", 0.501, 0.0021, 0.0857], ["Si", 0.7499, 0.253, 0.0835], ["Si", 0.5128, 0.492, 0.0881], ["Si", 0.7519, 0.7496, 0.0863], ["Si", 0.1255, 0.3736, 0.0425], ["Si", 0.3846, 0.1346, 0.041], ["Si", 0.1241, 0.8831, 0.0509], ["Si", 0.3877, 0.6239, 0.0509], ["Si", 0.6384, 0.3852, 0.0357], ["Si", 0.8763, 0.1258, 0.0404], ["Si", 0.6228, 0.8726, 0.0425], ["Si", 0.8894, 0.6367, 0.0412], ["Si", 0.0356, 0.2186, 0.9981], ["Si", 0.2379, 0.01, 0.0073], ["Si", 0.9962, 0.7917, 0.9996], ["Si", 0.2708, 0.4983, 0.0081], ["Si", 0.4742, 0.2943, 0.9948], ["Si", 0.7657, 0.9756, 0.9998], ["Si", 0.5177, 0.7212, 0.0009], ["Si", 0.7528, 0.5465, 0.9923], ["O", 0.2566, 0.7897, 0.4771], ["O", 0.1602, 0.0985, 0.5981], ["O", 0.0315, 0.2723, 0.7798], ["O", 0.0104, 0.5486, 0.7851], ["O", 0.3577, 0.2619, 0.5767], ["O", 0.6259, 0.3288, 0.8535], ["O", 0.1984, 0.1012, 0.779], ["Ta", 0.9353, 0.1597, 0.9012], ["O", 0.2559, 0.9379, 0.5449], ["O", 0.2104, 0.3726, 0.5362], ["O", 0.3137, 0.6496, 0.8037], ["O", 0.4065, 0.1684, 0.8392], ["Ta", 0.0457, 0.8499, 0.8866], ["Ta", 0.2669, 0.747, 0.9426], ["O", 0.5811, 0.0869, 0.8943], ["O", 0.7819, 0.2671, 0.4881], ["O", 0.5209, 0.4132, 0.7027], ["Ta", 0.7992, 0.3686, 0.644], ["O", 0.3904, 0.2479, 0.7443], ["O", 0.3882, 0.4736, 0.5611], ["O", 0.9242, 0.519, 0.561], ["O", 0.7617, 0.6083, 0.8523], ["Ta", 0.6304, 0.6214, 0.519], ["O", 0.2839, 0.9048, 0.9747], ["O", 0.4383, 0.7386, 0.957], ["O", 0.7675, 0.1772, 0.9144], ["O", 0.5323, 0.7755, 0.7756], ["O", 0.1664, 0.789, 0.7578], ["O", 0.9886, 0.2537, 0.9495], ["O", 0.4361, 0.4403, 0.7967], ["Ta", 0.3359, 0.6283, 0.586], ["Ta", 0.5751, 0.8999, 0.7182], ["Ta", 0.8174, 0.9342, 0.8023], ["O", 0.838, 0.3782, 0.8063], ["Ta", 0.0183, 0.7038, 0.7597], ["O", 0.2157, 0.6711, 0.5473], ["O", 0.7052, 0.2547, 0.6736], ["Ta", 0.5578, 0.5889, 0.6807], ["O", 0.9584, 0.4583, 0.8746], ["O", 0.7104, 0.5118, 0.6569], ["O", 0.9436, 0.0199, 0.7636], ["O", 0.6968, 0.8446, 0.8346], ["Ta", 0.8674, 0.3795, 0.5266], ["O", 0.4036, 0.8596, 0.7138], ["Ta", 0.9863, 0.7561, 0.6633], ["O", 0.6217, 0.1149, 0.4536], ["Ta", 0.1226, 0.4776, 0.6667], ["O", 0.0157, 0.6163, 0.6265], ["O", 0.6913, 0.0123, 0.956], ["O", 0.0158, 0.2817, 0.5284], ["Ta", 0.6763, 0.3884, 0.7978], ["O", 0.7019, 0.7105, 0.4746], ["Ta", 0.3469, 0.7818, 0.7661], ["O", 0.625, 0.747, 0.6924], ["Ta", 0.3679, 0.103, 0.7858], ["O", 0.9892, 0.0106, 0.9174], ["O", 0.8596, 0.0741, 0.838], ["Ta", 0.887, 0.617, 0.8919], ["O", 0.2196, 0.4449, 0.7182], ["O", 0.0738, 0.7776, 0.9542], ["O", 0.8765, 0.7908, 0.9021], ["O", 0.1799, 0.2273, 0.4805], ["B", 0.6777, 0.0882, 0.9215], ["O", 0.4379, 0.2222, 0.6615], ["O", 0.2414, 0.5528, 0.6311], ["O", 0.8645, 0.7919, 0.6244], ["Ta", 0.9182, 0.687, 0.5727], ["Ta", 0.6267, 0.6868, 0.8191], ["O", 0.7498, 0.6937, 0.5592], ["Ta", 0.125, 0.8216, 0.5194], ["O", 0.367, 0.3699, 0.4525], ["O", 0.7063, 0.4727, 0.5268], ["O", 0.1135, 0.8715, 0.6601], ["O", 0.5134, 0.2576, 0.946], ["O", 0.6311, 0.632, 0.9863], ["Ta", 0.4269, 0.883, 0.5394], ["O", 0.9379, 0.464, 0.477], ["O", 0.5073, 0.6242, 0.8528], ["O", 0.142, 0.1149, 0.9888], ["O", 0.2169, 0.6032, 0.9763], ["Ta", 0.3393, 0.5302, 0.8503], ["O", 0.4749, 0.9376, 0.4832], ["O", 0.0666, 0.839, 0.5792], ["O", 0.4192, 0.6077, 0.7231], ["O", 0.3154, 0.0249, 0.6483], ["O", 0.4804, 0.6095, 0.631], ["B", 0.1347, 0.2901, 0.5157], ["O", 0.7141, 0.9365, 0.7548], ["O", 0.045, 0.6813, 0.8684], ["O", 0.6598, 0.5542, 0.7776], ["O", 0.3367, 0.8056, 0.603], ["O", 0.9772, 0.7281, 0.5164], ["Ta", 0.0355, 0.1079, 0.8022], ["O", 0.0365, 0.2265, 0.8569], ["Ta", 0.5028, 0.2497, 0.8839], ["O", 0.8094, 0.3209, 0.5873], ["O", 0.9585, 0.3972, 0.6653], ["O", 0.3535, 0.9288, 0.7979], ["O", 0.4862, 0.7079, 0.5463], ["O", 0.1859, 0.3136, 0.6493], ["Ta", 0.3823, 0.4336, 0.7405], ["O", 0.0648, 0.9554, 0.8388], ["O", 0.8637, 0.8713, 0.447], ["O", 0.601, 0.0345, 0.6812], ["Ta", 0.2894, 0.1925, 0.6269], ["O", 0.3966, 0.3868, 0.8827], ["O", 0.292, 0.6229, 0.8967], ["Ta", 0.5541, 0.1958, 0.7045], ["O", 0.907, 0.7711, 0.7173], ["O", 0.3656, 0.3967, 0.9873], ["B", 0.3214, 0.369, 0.5563], ["O", 0.2187, 0.8489, 0.8958], ["O", 0.8767, 0.8785, 0.9896], ["Ta", 0.2088, 0.9332, 0.6121], ["O", 0.6409, 0.2707, 0.7573], ["O", 0.9155, 0.7891, 0.7996], ["O", 0.0563, 0.9529, 0.4849], ["O", 0.0687, 0.6197, 0.703], ["O", 0.5077, 0.0599, 0.7503], ["O", 0.8241, 0.5497, 0.9457], ["O", 0.5113, 0.9796, 0.5714], ["Ta", 0.0252, 0.4044, 0.8212], ["O", 0.1179, 0.6176, 0.4479], ["O", 0.5154, 0.5462, 0.4791], ["O", 0.1933, 0.4403, 0.8324]]}, "structure_after_r2scan": {"lattice_angstrom": [[10.88, 0.0, 0.0], [0.0, 10.88, 0.0], [0.0, 0.0, 31.144]], "sites_fractional": [["Si", 0.9844, 0.9602, 0.4369], ["Si", 0.2621, 0.2726, 0.4374], ["Si", 0.0119, 0.5168, 0.4342], ["Si", 0.2214, 0.7184, 0.4315], ["Si", 0.5226, 0.012, 0.4384], ["Si", 0.7288, 0.2181, 0.4417], ["Si", 0.4709, 0.4727, 0.4357], ["Si", 0.7678, 0.7701, 0.4301], ["Si", 0.1225, 0.3743, 0.3925], ["Si", 0.3708, 0.1201, 0.3981], ["Si", 0.1213, 0.8658, 0.3895], ["Si", 0.3739, 0.6185, 0.3922], ["Si", 0.6245, 0.3659, 0.3971], ["Si", 0.8798, 0.121, 0.3985], ["Si", 0.6223, 0.8773, 0.3909], ["Si", 0.8724, 0.6218, 0.3908], ["Si", 0.9972, 0.2464, 0.3507], ["Si", 0.2497, 0.999, 0.3504], ["Si", 0.9955, 0.7455, 0.3467], ["Si", 0.2471, 0.4982, 0.3482], ["Si", 0.4968, 0.2454, 0.3513], ["Si", 0.7537, 0.0027, 0.3498], ["Si", 0.4976, 0.7481, 0.3493], ["Si", 0.7442, 0.4935, 0.3504], ["Si", 0.125, 0.125, 0.3057], ["Si", 0.375, 0.375, 0.3057], ["Si", 0.125, 0.625, 0.3057], ["Si", 0.375, 0.875, 0.3057], ["Si", 0.625, 0.125, 0.3057], ["Si", 0.875, 0.375, 0.3057], ["Si", 0.625, 0.625, 0.3057], ["Si", 0.875, 0.875, 0.3057], ["Si", 0.0, 0.0, 0.262], ["Si", 0.25, 0.25, 0.262], ["Si", 0.0, 0.5, 0.262], ["Si", 0.25, 0.75, 0.262], ["Si", 0.5, 0.0, 0.262], ["Si", 0.75, 0.25, 0.262], ["Si", 0.5, 0.5, 0.262], ["Si", 0.75, 0.75, 0.262], ["Si", 0.125, 0.375, 0.2183], ["Si", 0.375, 0.125, 0.2183], ["Si", 0.125, 0.875, 0.2183], ["Si", 0.375, 0.625, 0.2183], ["Si", 0.625, 0.375, 0.2183], ["Si", 0.875, 0.125, 0.2183], ["Si", 0.625, 0.875, 0.2183], ["Si", 0.875, 0.625, 0.2183], ["Si", 0.0, 0.25, 0.1747], ["Si", 0.25, 0.0, 0.1747], ["Si", 0.0, 0.75, 0.1747], ["Si", 0.25, 0.5, 0.1747], ["Si", 0.5, 0.25, 0.1747], ["Si", 0.75, 0.0, 0.1747], ["Si", 0.5, 0.75, 0.1747], ["Si", 0.75, 0.5, 0.1747], ["Si", 0.125, 0.125, 0.131], ["Si", 0.375, 0.375, 0.131], ["Si", 0.125, 0.625, 0.131], ["Si", 0.375, 0.875, 0.131], ["Si", 0.625, 0.125, 0.131], ["Si", 0.875, 0.375, 0.131], ["Si", 0.625, 0.625, 0.131], ["Si", 0.875, 0.875, 0.131], ["Si", 0.9922, 0.0068, 0.0893], ["Si", 0.2508, 0.2506, 0.0861], ["Si", 0.9992, 0.5, 0.0857], ["Si", 0.2509, 0.7503, 0.0894], ["Si", 0.4997, 0.0031, 0.0857], ["Si", 0.7496, 0.2529, 0.0843], ["Si", 0.5097, 0.4945, 0.0886], ["Si", 0.75, 0.7505, 0.0867], ["Si", 0.1236, 0.375, 0.0413], ["Si", 0.3827, 0.1344, 0.0401], ["Si", 0.1244, 0.8834, 0.051], ["Si", 0.3848, 0.6254, 0.0505], ["Si", 0.6344, 0.3847, 0.0378], ["Si", 0.8743, 0.1273, 0.0402], ["Si", 0.6201, 0.8721, 0.0424], ["Si", 0.885, 0.6355, 0.0416], ["Si", 0.0336, 0.2184, 0.9978], ["Si", 0.2349, 0.0113, 0.0065], ["Si", 0.9914, 0.7924, 0.002], ["Si", 0.2703, 0.499, 0.0074], ["Si", 0.4734, 0.2968, 0.9965], ["Si", 0.7641, 0.9764, 0.0008], ["Si", 0.5158, 0.7208, 0.0006], ["Si", 0.7437, 0.5405, 0.9961], ["O", 0.2565, 0.7894, 0.4766], ["O", 0.1728, 0.1053, 0.5981], ["O", 0.0244, 0.2844, 0.7749], ["O", 0.0182, 0.549, 0.7836], ["O", 0.3744, 0.2661, 0.5774], ["O", 0.633, 0.336, 0.8561], ["O", 0.1958, 0.1094, 0.7877], ["Ta", 0.9351, 0.1639, 0.8997], ["O", 0.2653, 0.9445, 0.5437], ["O", 0.2195, 0.369, 0.5377], ["O", 0.3183, 0.6468, 0.8005], ["O", 0.415, 0.1759, 0.8397], ["Ta", 0.0254, 0.8335, 0.8909], ["Ta", 0.2627, 0.7508, 0.9427], ["O", 0.5776, 0.0898, 0.8953], ["O", 0.7867, 0.264, 0.4873], ["O", 0.5252, 0.4189, 0.7034], ["Ta", 0.8063, 0.3708, 0.6443], ["O", 0.3889, 0.2552, 0.7469], ["O", 0.3965, 0.4775, 0.5603], ["O", 0.9297, 0.5191, 0.5591], ["O", 0.7519, 0.597, 0.856], ["Ta", 0.6336, 0.6196, 0.5168], ["O", 0.279, 0.9112, 0.9711], ["O", 0.4344, 0.7419, 0.9569], ["O", 0.7683, 0.1723, 0.9142], ["O", 0.5344, 0.7858, 0.7788], ["O", 0.1651, 0.7941, 0.7592], ["O", 0.9882, 0.2542, 0.9485], ["O", 0.4504, 0.4445, 0.7977], ["Ta", 0.3445, 0.6327, 0.5848], ["Ta", 0.5844, 0.9045, 0.7224], ["Ta", 0.8351, 0.93, 0.8058], ["O", 0.8383, 0.3882, 0.8056], ["Ta", 0.0194, 0.7041, 0.7568], ["O", 0.2228, 0.6758, 0.5477], ["O", 0.7136, 0.2593, 0.6762], ["Ta", 0.5669, 0.5949, 0.6809], ["O", 0.9536, 0.445, 0.8755], ["O", 0.7169, 0.5144, 0.6569], ["O", 0.9471, 0.0204, 0.763], ["O", 0.71, 0.8497, 0.8394], ["Ta", 0.8717, 0.3769, 0.5251], ["O", 0.4093, 0.8634, 0.7159], ["Ta", 0.9997, 0.7611, 0.6594], ["O", 0.6232, 0.1155, 0.4537], ["Ta", 0.1315, 0.4802, 0.6657], ["O", 0.0254, 0.618, 0.6239], ["O", 0.6873, 0.0112, 0.9569], ["O", 0.0224, 0.2831, 0.5291], ["Ta", 0.6753, 0.4002, 0.8001], ["O", 0.7046, 0.7111, 0.4733], ["Ta", 0.3467, 0.7913, 0.767], ["O", 0.6312, 0.7533, 0.6945], ["Ta", 0.369, 0.1141, 0.7874], ["O", 0.9821, 0.012, 0.9145], ["O", 0.8661, 0.0917, 0.8359], ["Ta", 0.8735, 0.5984, 0.8971], ["O", 0.2275, 0.4514, 0.7176], ["O", 0.0707, 0.7763, 0.9566], ["O", 0.8636, 0.7671, 0.9117], ["O", 0.1849, 0.2299, 0.4804], ["B", 0.6755, 0.087, 0.9223], ["O", 0.4475, 0.2243, 0.6645], ["O", 0.2504, 0.556, 0.6303], ["O", 0.8748, 0.7942, 0.6216], ["Ta", 0.9215, 0.6858, 0.5705], ["Ta", 0.6336, 0.6965, 0.8207], ["O", 0.7544, 0.6916, 0.5576], ["Ta", 0.1303, 0.8328, 0.5184], ["O", 0.3688, 0.3713, 0.4522], ["O", 0.7126, 0.4724, 0.5244], ["O", 0.1281, 0.8778, 0.6592], ["O", 0.5208, 0.2661, 0.9474], ["O", 0.6281, 0.6312, 0.9849], ["Ta", 0.4357, 0.8858, 0.5383], ["O", 0.9413, 0.4617, 0.4761], ["O", 0.509, 0.6344, 0.8522], ["O", 0.1385, 0.1143, 0.9872], ["O", 0.2182, 0.6018, 0.9736], ["Ta", 0.3443, 0.5353, 0.8498], ["O", 0.4769, 0.9361, 0.4812], ["O", 0.0792, 0.8477, 0.5789], ["O", 0.4277, 0.6137, 0.7228], ["O", 0.3326, 0.0286, 0.646], ["O", 0.4885, 0.617, 0.6316], ["B", 0.1417, 0.2906, 0.5163], ["O", 0.7206, 0.9356, 0.759], ["O", 0.0276, 0.6658, 0.8719], ["O", 0.6642, 0.566, 0.7784], ["O", 0.3481, 0.811, 0.6013], ["O", 0.9854, 0.7337, 0.5162], ["Ta", 0.0254, 0.1299, 0.799], ["O", 0.0436, 0.2309, 0.8544], ["Ta", 0.509, 0.2568, 0.8862], ["O", 0.8126, 0.3258, 0.5877], ["O", 0.9674, 0.4003, 0.6642], ["O", 0.3524, 0.9363, 0.7986], ["O", 0.4928, 0.7095, 0.5454], ["O", 0.1977, 0.3169, 0.6492], ["Ta", 0.3897, 0.4439, 0.7414], ["O", 0.0044, 0.9132, 0.8377], ["O", 0.8657, 0.8722, 0.4471], ["O", 0.615, 0.0387, 0.6853], ["Ta", 0.3027, 0.197, 0.6268], ["O", 0.4004, 0.3932, 0.8823], ["O", 0.2933, 0.6307, 0.8942], ["Ta", 0.5641, 0.1999, 0.7069], ["O", 0.918, 0.7781, 0.7121], ["O", 0.3651, 0.3978, 0.9863], ["B", 0.3318, 0.3708, 0.5566], ["O", 0.1987, 0.8435, 0.8942], ["O", 0.8771, 0.883, 0.9894], ["Ta", 0.2207, 0.9383, 0.6107], ["O", 0.6413, 0.2796, 0.7599], ["O", 0.8909, 0.7648, 0.7918], ["O", 0.0578, 0.9591, 0.4838], ["O", 0.0744, 0.6223, 0.7009], ["O", 0.5093, 0.066, 0.7521], ["O", 0.814, 0.5214, 0.9493], ["O", 0.5222, 0.9847, 0.5685], ["Ta", 0.0266, 0.4112, 0.822], ["O", 0.1204, 0.615, 0.4476], ["O", 0.5179, 0.5458, 0.4779], ["O", 0.1956, 0.4445, 0.8323]]}, "definitions": "The barrier for holes is the channel's valence edge less the insulator's, and that for electrons is the insulator's conduction edge less the channel's. By our own rule, the glass's valence edge passes over one filled level for every 20 anions, which in oxides usually puts it 0.2 to 0.7 eV under the highest, and with nitrogen can put it further. Its conduction edge passes over up to as many empty levels that are spread over fewer than ten atoms.", "run_times": ["r²SCAN and HSE06 on the channel's crystal in our DFT code (8 atoms): 26 s on 16 vCPUs (Intel Xeon).", "melt, quench and vibrations of the glass with PET-MAD, 6 runs (102 atoms): 1,317 to 2,329 s each on 4 vCPUs (AMD EPYC, Intel Xeon).", "r²SCAN relaxation of the glass in our DFT code, 6 runs (102 atoms): 221 to 754 s each on 16 vCPUs (AMD EPYC, Intel Xeon).", "levels of the glass in our DFT code, once with HSE06 and twice with dielectric-dependent PBE0, 6 runs (102 atoms): 272 to 365 s each on 16 vCPUs (AMD EPYC, Intel Xeon).", "melt and quench of the insulator on the channel with PET-MAD, 10 runs (213 atoms): 473 to 894 s each on 16 vCPUs (Intel Xeon).", "r²SCAN relaxation of the stack in our DFT code, 10 runs (213 atoms): 121 to 299 s each on 16 vCPUs (AMD EPYC, Intel Xeon)."]}